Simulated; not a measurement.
{"step": "Cu(CH3C(O)CHC(CH2)O)(acac)* → Cu(acac)* + CH3C(O)CHC(CH2)O*", "abbreviations": {"acac": "acetylacetonate, C5H7O2"}, "face": "θ-CuAl₂(101)", "about": "Part of a network of reactions for the thermal atomic layer deposition of CuAl2 on itself. The slab was cut from the crystal at rev-vdW-DF2's lattice (a = 6.044, c = 4.870 Å), and is 6.3 Å thick, with its lowest 42% of atoms held and Al and Cu outermost. In rev-vdW-DF2 its surface energy is 20% above that of the lowest face that was tried, (001), at chemical potentials midway between those of the film's equilibria with its two neighbouring solids. In rev-vdW-DF2's tests of this slab with Cl, CO and an adatom, a finer k-mesh than the energies' moved an energy of adsorption by up to 0.03 eV (2.5%), a wider cell (where the site was the same) by 0.01 eV (1.1%), and more held layers by 0.11 eV (10.4%), where the percentages are of those energies' mean size. By rev-vdW-DF2's static energies this ending would take up more Al even at the film's Al-poor limit, so a lone fragment here binds to a face that would probably be partly covered. The film is taken to be this form of the crystal, though it may grow in another, or be amorphous.", "method": "Plane-wave PAW DFT in our DFT code. rev-vdW-DF2 made the structures and vibrations, from starts that learned potentials proposed, and r²SCAN+rVV10, optB88-vdW and RPBE are single points on those structures. optB88-vdW is close kin to rev-vdW-DF2, so their agreement shows little, and RPBE has no dispersion, so it binds large fragments too weakly. A star marks what is adsorbed. Each fragment is alone in its cell on a clean face, where a film that grows is crowded and rough. Energies are electronic, with no zero-point energy unless they say so. The slab is Al64Cu32, with its lowest 40 atoms held, in a cell of 1.88 nm² by 25 Å, with a dipole correction. Its k-mesh is 2×2 shifted for structures and 2×2 shifted for energies, which are extrapolated from a Gaussian smearing of 0.2 eV. Each energy had a search for lower electronic states. rev-vdW-DF2's also tested for a magnet, and the other methods have spin only where it found one. Wavenumbers are with the slab held still, so by the reduced mass the stretch of a bond to one of its atoms is too low, by up to about half where that atom is much the lighter. Reactants and products are each at their lowest found, and apart, from runs that aren't among those timed here. Atoms count as bonded within 1.22 times the sum of their covalent radii plus 0.1 Å, and hollows of different stacking aren't told apart.", "search": "The learned potential PET-MAD began 32 scans, and refined the lowest, which it also tried at 24 other places. Another learned potential climbed from 32 copies of the lowest tops. A second search began from a low pose of Cu(CH3C(O)CHC(CH2)O)(acac)* that DFT had relaxed. DFT tried 3 of the lowest paths, and a lower one may exist. Moves between sites and conformers are taken to be faster than the step. One calculator jumped between all these structures, which is the likely cause of any warning on its trajectory's energy.", "known_errors": ["Against 15 barriers of small molecules on Ru, Rh, Ir and NiAl, derived from measurements (three are those of functionals that match molecular beams, one of them RPBE), the mean absolute error was 0.41 eV (46% of the mean size) in rev-vdW-DF2, 0.50 (55%) in r²SCAN+rVV10, 0.35 (39%) in optB88-vdW and 0.16 (18%) in RPBE. On average rev-vdW-DF2 put the 7 from the gas 0.56 eV (77%) too low, the 5 splittings on the surface 0.29 eV (31%) too low and the 3 recombinations 0.28 eV (22%) too high. In rev-vdW-DF2, 29 differences between them of over 0.2 eV (0.87 on average) were 58% off, and 86% had the right sign. So rev-vdW-DF2 missed our pass mark (0.2 eV and 25%, with differences under 50% off and 85% right in sign). RPBE met it. Trends between faces are barely tested. No measured case had a halogen, a precursor or a large ligand, or was on Mo or a silicide.", "In all 26 whole reactions that were checked against tabulated enthalpies (of metal halides, carbonyls and RuO₄), all four methods put the way from the gaseous precursor to the film too far uphill, by a mean 1.6 to 1.9 eV a molecule (47% to 57% of the mean size). Their spread doesn't show this error, and how it's shared among the steps is unknown.", "A random 162 steps were searched again on PET-MAD alone, about three times as hard and from another seed. In rev-vdW-DF2 its top was over 0.1 eV lower (about 14% of a typical barrier) in 24, and that much higher in 11. Only 10 of the lower ones were converged saddles that lead to the products, and those were at most 0.5 eV lower.", "As a test of the program alone, VASP made r²SCAN+rVV10 single points on the same structures for 1099 steps of smaller fragments without spin. Its barriers differed from our DFT code's by a mean 0.004 eV (0.6% of their mean size), and by at most 0.03."], "outcome": "The top is a saddle that was converged on DFT's forces, with a negative curvature along its mode. DFT relaxations from its two sides gave the structures before and after it. Those could stop at 0.05 eV/Å, so either may be a shelf and no true minimum.", "top_above_the_reactants_eV": {"rev-vdW-DF2": 0.0, "r²SCAN+rVV10": 0.0, "optB88-vdW": 0.0, "RPBE": 0.02, "range": "0.02 eV, of values near zero (0.00 eV without RPBE)"}, "reaction_energy_eV": {"rev-vdW-DF2": -0.57, "r²SCAN+rVV10": -0.52, "optB88-vdW": -0.5, "RPBE": -0.79, "range": "0.29 eV, 49% of their mean size (0.07 eV without RPBE)", "signs": "agree"}, "rates": {"about": "By transition-state theory, at kT/h over the highest in free energy of the top and the two sides, with no tunnelling, diffusion or count of equivalent paths. Where two fragments meet, a constant is per site, and is to be multiplied by both coverages. The adsorbate's atoms vibrate harmonically on a rigid slab, with imaginary modes and those under 50 cm⁻¹ raised to that, which understates the entropy of what is loosely bound.", "°C": [200, 300, 400], "forward": {"rev-vdW-DF2_zero_point_change_to_the_top_eV": -0.01, "rev-vdW-DF2_prefactor_over_the_top_at_300_°C_per_s": "2.3e+12", "log10_rate_constant_per_s": {"rev-vdW-DF2": [12.3, 12.4, 12.4], "r²SCAN+rVV10": [12.4, 12.4, 12.4], "optB88-vdW": [12.4, 12.4, 12.4], "RPBE": [12.1, 12.2, 12.2], "range": [0.3, 0.2, 0.2], "range_without_RPBE": [0.1, 0.0, 0.0]}}, "backward": {"rev-vdW-DF2_zero_point_change_to_the_top_eV": -0.03, "rev-vdW-DF2_prefactor_over_the_top_at_300_°C_per_s": "2.9e+12", "log10_rate_constant_per_s": {"rev-vdW-DF2": [6.6, 7.6, 8.3], "r²SCAN+rVV10": [7.1, 8.1, 8.8], "optB88-vdW": [7.3, 8.2, 8.9], "RPBE": [4.1, 5.6, 6.6], "range": [3.2, 2.6, 2.3], "range_without_RPBE": [0.7, 0.6, 0.6]}}}, "in_rev-vdW-DF2": {"apart": {"Cu(CH3C(O)CHC(CH2)O)(acac)*": "Cu to 2 Al and 1 Cu; C to 1 Cu; O to 1 Al (×4)", "Cu(acac)*": "Cu to 5 Al and 1 Cu; O to 1 Al (×2)", "CH3C(O)CHC(CH2)O*": "C to 1 Al; O to 2 Al; C to 1 Cu; O to 1 Al"}, "along_the_path": {"before": {"eV_against_the_top_on_the_structures_mesh": 0.0, "parting_Cu1–C7_Å": 2.27, "bonded": "Cu to 2 Al and 1 Cu; C to 1 Cu; O to 1 Al (×4)"}, "top": {"eV_against_the_top_on_the_structures_mesh": 0.0, "parting_Cu1–C7_Å": 2.42, "bonded": "Cu to 2 Al and 1 Cu; C to 1 Cu; O to 1 Al (×4)"}, "after": {"eV_against_the_top_on_the_structures_mesh": -0.39, "parting_Cu1–C7_Å": 4.03, "bonded": "Cu to 5 Al and 2 Cu; C to 1 Cu; O to 1 Al (×4)"}}, "at_the_top": {"bonds_to_the_slab_Å": {"Cu1–Al(s)": [2.38, 2.45], "Cu1–Cu(s)": [2.54], "C2–Cu(s)": [2.17], "O6–Al(s)": [1.83], "O14–Al(s)": [1.86], "O20–Al(s)": [1.85], "O28–Al(s)": [1.93]}, "own_bonds_Å": {"C2–C5": 1.42, "C5–O6": 1.31, "C5–C7": 1.45, "C7–C9": 1.4, "C9–C10": 1.5, "C9–O14": 1.31, "C15–C19": 1.49, "C19–O20": 1.29, "C19–C21": 1.41, "C21–C23": 1.39, "C23–C24": 1.49, "Cu1–O28": 2.16, "C23–O28": 1.32}, "bader_charge_e": -2.84, "bader_charges_e": {"Cu1": -0.31, "C2": -0.18, "C5": 0.66, "O6": -1.35, "C7": -0.11, "C9": 0.67, "C10": 0.02, "O14": -1.32, "C15": 0.01, "C19": 0.73, "O20": -1.33, "C21": -0.03, "C23": 0.64, "C24": 0.01, "O28": -1.3}, "work_function_eV": {"clean": 4.58, "with_it": 3.56}, "d_band_centre_of_the_bonded_atoms_when_clean_eV": -3.3, "largest_move_of_a_slab_atom_Å": 0.67, "wavenumbers_cm-1": "28 33 62 67 80 88 111 128 135 137 144 146 148 157 162 173 189 202 206 224 260 270 273 306 401 408 439 456 496 521 547 549 616 644 660 660 705 776 785 869 919 921 932 945 990 996 1000 1002 1005 1008 1011 1149 1163 1258 1268 1328 1329 1342 1344 1348 1380 1387 1406 1407 1409 1411 1417 1439 1459 1481 1528 2905 2911 2934 2966 2978 2988 2998 3038 3049 3051 3072 3080 3120", "structure_Å": "Cu1 0.00 0.00 0.73; C2 2.05 2.96 1.92; H3 2.52 2.18 2.52; H4 2.44 3.96 2.13; C5 0.62 2.91 1.84; O6 -0.02 3.91 1.29; C7 -0.14 1.79 2.36; H8 0.35 1.16 3.10; C9 -1.54 1.77 2.33; C10 -2.34 0.90 3.24; H11 -3.07 0.31 2.65; H12 -1.71 0.22 3.83; H13 -2.92 1.54 3.92; O14 -2.26 2.52 1.51; C15 5.90 0.13 3.31; H16 6.71 -0.31 2.70; H17 6.12 1.21 3.38; H18 5.92 -0.31 4.32; C19 4.61 -0.08 2.61; O20 4.52 0.44 1.43; C21 3.56 -0.82 3.19; H22 3.74 -1.29 4.16; C23 2.31 -0.99 2.61; C24 1.26 -1.86 3.20; H25 0.28 -1.36 3.18; H26 1.51 -2.16 4.23; H27 1.16 -2.76 2.57; O28 1.99 -0.42 1.46; Al(s) 0.61 1.43 -1.07; Cu(s) -2.06 0.93 -0.44; Al(s) -1.80 -1.49 0.00; Cu(s) 2.60 2.77 -0.17; Al(s) -1.56 3.74 0.30; Al(s) 3.19 0.33 0.15"}}, "notes": ["Whatever has over nine atoms other than H is in a wider cell than the rest. Each energy is taken against its own cell's clean slab.", "Past the top further bonds part, to give Cu* + acac* + CH3C(O)CHC(CH2)O*, so the path doesn't end at the equation's products, and any backward rate follows only from detailed balance."], "doubts": ["Some of these results are doubtful; see the notes after them."], "notes_on_the_results": {"doubts": ["On a rigid slab the saddle has no imaginary mode, so its lowest one is left out of the rates."]}, "run_times": ["a search for a fragment's poses with the learned potential PET-MAD (124 atoms): 2,488 s on 16 vCPUs (AMD EPYC).", "a search for a step's saddles with the learned potential PET-MAD, 2 runs (124 atoms): 1,410 to 2,541 s each on 16 vCPUs (AMD EPYC, Intel Xeon).", "rev-vdW-DF2 search for a saddle and its ends in our DFT code, with the learned potential PET-MAD choosing the steps, 3 runs (124 atoms): 1,187 to 3,340 s each on 16 vCPUs (AMD EPYC, Intel Xeon).", "rev-vdW-DF2 relaxation of a slab in our DFT code (96 atoms): 142 s on 16 vCPUs (Intel Xeon).", "rev-vdW-DF2 single point on a slab in our DFT code, with a search for lower electronic states, 3 runs (96 to 124 atoms): 40 to 354 s each on 16 vCPUs (Intel Xeon).", "r²SCAN+rVV10 single point on a slab in our DFT code, with a search for lower electronic states, 2 runs (96 to 124 atoms): 136 to 182 s each on 16 vCPUs (AMD EPYC, Intel Xeon).", "optB88-vdW single point on a slab in our DFT code, with a search for lower electronic states, 2 runs (96 to 124 atoms): 31 to 173 s each on 16 vCPUs (AMD EPYC, Intel Xeon).", "RPBE single point on a slab in our DFT code, with a search for lower electronic states, 2 runs (96 to 124 atoms): 27 to 75 s each on 16 vCPUs (AMD EPYC, Intel Xeon).", "searches for saddles and their ends with a learned potential, and not DFT (124 atoms): 50 s on one shared H100.", "rev-vdW-DF2 force constants of an adsorbate by finite differences in our DFT code, 5 runs (124 atoms): 950 to 2,851 s each on 16 vCPUs (AMD EPYC, Intel Xeon)."]}